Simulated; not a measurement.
{"formula": "Rb2CuBr3Cl", "space_group": "Immm", "property": "orbital make-up of the electronic states", "method": {"name": "r²SCAN+U+rVV10 (U = 3 eV on Cu), with Löwdin's projections of the states", "program": "our DFT code", "known_error": "In our tests on eleven compounds of Cr to Ni, VASP's U, which acts on other orbitals than our DFT code's, gave the d states 1 to 9 points more of the valence edge, in one made the lowest empty state another band's, and moved the d states' centre up by up to 0.4 eV and the anion's p down by up to 0.6 in the five where those were compared, while another choice of orbitals often changes a share by 10 to 60% of itself."}, "notes": ["Our DFT code projects the states on free atoms' orbitals, made orthogonal by Löwdin's method, and our own script averages over energy, so counts and shares are approximate.", "A shell's centre is the mean energy of the middle 80% of its filled states, over all its element's atoms, and its marks are the means around their 10% and 90% points. Its count includes its share of the bonds, so a formally empty shell has one too.", "Energies are from the Fermi level, and states are counted down to −12 eV, or −17 for Rb 4p, Br 4p and Cl 3p. A shell may have gaps between its marks, so its centre is a mean and needn't be a level. Weight in a distant band can pull a mark far out, and the centre too.", "The U lowers the filled states of the shell that it acts on and raises the empty ones, so these figures depend on its size.", "Densities of states are of both spins, and are converged to about 5%, except beside narrow peaks and in dips. Those at the Fermi level are averaged over about 0.1 eV, so beside a steep edge they take in its tail.", "The empty d shell of Rb isn't projected on, though those of Ca, Sr and Ba are. So the other atoms' figures take in part of that weight, and can read up to about a fifth higher than they would beside one of those three.", "The rest of the states lies in shells that aren't named, such as most elements' outer s, or in no orbital, as between the atoms. Most metals' empty p shells aren't projected on, so their neighbours' counts and shares take in part of that weight.", "These states are calculated without spin–orbit coupling, which would split Br 4p and Rb 4p.", "The remaining notes are on the crystal's structure and ground state.", "r²SCAN+U+rVV10 can choose the wrong magnetic order, or give one to a crystal that really has none."], "caution": "The crystal's structure or ground state is in some doubt; see the notes after the results.", "structure": {"cell": {"a": 4.997, "b": 5.139, "c": 16.402}, "sites": [["Rb", "4i", 0, 0, 0.3622], ["Cu", "2a", 0, 0, 0], ["Br", "2d", 0.5, 0, 0.5], ["Br", "4i", 0, 0, 0.154], ["Cl", "2b", 0, 0.5, 0.5]], "relaxed_in": "r²SCAN+U+rVV10 (U = 3 eV on Cu)", "starting_structure": "a calculated one from the Alexandria database"}, "values": {"filled_shells": {"Rb 4p": {"electrons_per_atom": 6.0, "centre_eV": -9.66, "lower_mark_eV": -9.7, "upper_mark_eV": -9.6}, "Cu 3d": {"electrons_per_atom": 9.5, "centre_eV": -3.4, "lower_mark_eV": -4.4, "upper_mark_eV": -1.6}, "Br 4p": {"electrons_per_atom": 5.6, "centre_eV": -1.81, "lower_mark_eV": -3.8, "upper_mark_eV": -0.8}, "Cl 3p": {"electrons_per_atom": 5.6, "centre_eV": -2.25, "lower_mark_eV": -4.3, "upper_mark_eV": -0.9}}, "states_at_the_fermi_level_per_eV_per_atom": 0.14, "mean_states_per_eV_per_atom_in_ranges_from_the_fermi_level": {"−1.5 to 0 eV": 0.9, "−0.3 to 0 eV": 0.17, "0 to 0.3 eV": 0.14, "0 to 1.5 eV": 0.095}, "shares_at_the_fermi_level_percent": {"Br 4p": 39, "Cu 3d": 38, "Cl 3p": 20, "the rest": 4}, "states_at_the_fermi_level_per_eV_per_atom_of_its_element": {"Cu 3d": 0.38, "Br 4p": 0.13, "Cl 3p": 0.2}}, "ground_state": {"method": "r²SCAN+U+rVV10", "program": "our DFT code", "energy_above_hull_meV_per_atom": 31, "magnetic_order": "ferromagnetic", "kind_of_order_is_decided_in_this_method": false}, "notes_on_the_results": {"notes": ["Within 1.5 eV of the Fermi level the density of states, per eV and atom and averaged over about 0.1 eV, is highest (1.73) at −1.00 eV. It stays above half of that from −2.23 to −0.68 eV, which reaches beyond those 1.5 eV. Within 1.5 eV of the Fermi level it is lowest (0.000) at the upper end of that range.", "The remaining notes are on the crystal's structure and ground state.", "The magnetic order is undecided, since the lowest states are too close to rank with confidence.", "The electrons with a U may settle in several states, and this is the lowest that a search found in this cell.", "The crystal comes out as a metal with its U, which suits insulators: a U favours moments, and an order of charges or orbitals that would open a gap can be missed."]}, "run_times": {"this_property": ["Our DFT code, r²SCAN+U+rVV10 single point with density of states (7 atoms, 8×8×8 k-mesh, 14×14×14 k-mesh for the density of states, spin-polarised): 69 s on 16 vCPUs (Intel Xeon)."]}}